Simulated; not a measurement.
{"formula": "HfSe2IBr", "space_group": "P-1", "property": "electric field gradients and quadrupole couplings", "method": {"name": "r²SCAN+rVV10", "program": "dft", "known_error": "In our tests on 74 crystals, 83 quadrupole couplings of various elements lay typically 10% from the measured ones, and within 25% four times in five, though small ones can be far off."}, "notes": ["The gradients are for atoms at rest. Vzz is the tensor's principal value of largest size. A coupling is the size of eQVzz/h, for the isotope's tabulated quadrupole moment Q (Stone, IAEA, INDC(NDS)-0833, 2021). A site's number counts its element's sites in the structure's order.", "Spin–orbit coupling is left out, which can move the gradients at and beside Hf and I. In our tests it moved some heavy elements' by next to nothing, and Bi's in Bi₂Se₃ by over half.", "The remaining notes are on the crystal's structure and ground state.", "The gap in r²SCAN+rVV10 is typically 20 to 30% too narrow, by our tests."], "caution": "Some of these results are doubtful; see the notes after them.", "structure": {"cell": {"a": 7.008, "b": 7.079, "c": 7.386, "alpha": 67.86, "beta": 71.4, "gamma": 62.21}, "sites": [["Hf", "2i", 0.1285, 0.2249, 0.5], ["Se", "2i", 0.0543, 0.5936, 0.1828], ["Se", "2i", 0.2573, 0.4642, 0.6146], ["I", "2i", 0.42, 0.8381, 0.7586], ["Br", "2i", 0.1563, 0.9893, 0.2726]], "relaxed_in": "r²SCAN+rVV10", "starting_structure": "a calculated one from the Open Quantum Materials Database"}, "values": {"sites": {"Hf": {"Vzz_1e21_V_per_m2": -4.62, "asymmetry": 0.46, "isotope": "177Hf", "quadrupole_coupling_size_MHz": 377, "highest_NQR_line_MHz": 79.0}, "Se1": {"Vzz_1e21_V_per_m2": 48.0, "asymmetry": 0.01}, "Se2": {"Vzz_1e21_V_per_m2": 47.8, "asymmetry": 0.04}, "I": {"Vzz_1e21_V_per_m2": -30.0, "asymmetry": 0.65, "isotope": "127I", "quadrupole_coupling_size_MHz": 500, "highest_NQR_line_MHz": 140}, "Br": {"Vzz_1e21_V_per_m2": 17.1, "asymmetry": 0.88, "Vzz_axis": "at 41° to its shortest bond (to Hf)", "isotope": "79Br", "quadrupole_coupling_size_MHz": 128, "highest_NQR_line_MHz": 71.6}}}, "ground_state": {"method": "r²SCAN+rVV10", "program": "dft", "energy_above_hull_meV_per_atom": 17, "magnetic_order": "none"}, "notes_on_the_results": {"notes": ["By Löwdin's projections, Br's p orbital along the axis of Vzz holds 1.67 electrons, and the two across it 1.83 each on average. These counts move charge from anions to cations, so they compare only between sites with like neighbours, and to about 0.03 electron. In our tests an imbalance of under 0.2 electron followed the gradient poorly.", "Where the asymmetry is near 1, Vzz's sign and axis say little."]}, "run_times": {"this_property": ["r²SCAN+rVV10 single point with electric field gradients (10 atoms, 150 k-points): 24 s on 16 vCPUs (Intel Xeon).", "r²SCAN+rVV10 single point (10 atoms, 150 k-points): 37 s on 16 vCPUs (Intel Xeon).", "Together these used 16 vCPU-minutes."]}}